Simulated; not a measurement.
{"formula": "C9H10ClFO2S", "space_group": "P-1", "property": "effective masses", "method": {"name": "r²SCAN+rVV10 without spin–orbit coupling or phonons, as the bare bands' conductivity masses, averaged over each edge's carriers at 300 K", "program": "The DFT code and BoltzTraP2 26.3.1"}, "notes": ["A carrier's mass is the harmonic mean over directions.", "The distance to the next band is the least at one k-point, among the states within 0.1 eV of the edge.", "A density-of-states mass gives the effective density of states at 300 K, and can lie under the conductivity mass where a band isn't parabolic.", "Values are capped at 50 mₑ. A heavier mass is only rough, and the interpolation's noise can make it far too light.", "Coordinates of k are in the reciprocal axes of the conventional cell.", "The remaining notes are on the crystal's structure and ground state.", "In a crystal of molecules, the gap in r²SCAN+rVV10 was typically 35 to 45% narrower than by G₀W₀ in our tests."], "values": {"electron_mass_mₑ": 3.7, "electron_masses_by_direction_mₑ": {"along a": 1.3, "at 12° from b": 34, "at 12° from the normal to the ab plane": "over 50"}, "electron_density_of_states_mass_mₑ": 6.3, "effective_density_of_conduction_states_at_300_K_per_cm3": 4e+20, "conduction_bottom_at": "zone-boundary point k = (0.5, 0.5, 0)", "distance_to_the_next_conduction_band_eV": 0.0, "hole_mass_mₑ": 12, "hole_masses_by_direction_mₑ": {"at 16° from b": 4.8, "at 22° from a": 32, "at 17° from the normal to the ab plane": 47}, "hole_density_of_states_mass_mₑ": 8.6, "effective_density_of_valence_states_at_300_K_per_cm3": 6.4e+20, "valence_top_at": "Γ", "distance_to_the_next_valence_band_eV": 0.05}, "structure": {"cell": {"a": 5.638, "b": 7.609, "c": 11.733, "alpha": 74.09, "beta": 87.01, "gamma": 88.74}, "sites": [["C", "2i", 0.068, 0.187, 0.0837], ["C", "2i", 0.1067, 0.5564, 0.801], ["C", "2i", 0.1078, 0.3545, 0.2277], ["C", "2i", 0.146, 0.7221, 0.9443], ["C", "2i", 0.197, 0.2272, 0.1707], ["C", "2i", 0.2083, 0.22, 0.4592], ["C", "2i", 0.2366, 0.5952, 0.8884], ["C", "2i", 0.2435, 0.103, 0.6765], ["C", "2i", 0.3399, 0.2403, 0.5647], ["H", "2i", 0.0153, 0.2229, 0.4736], ["H", "2i", 0.0543, 0.1238, 0.6924], ["H", "2i", 0.1338, 0.0894, 0.0374], ["H", "2i", 0.1697, 0.4553, 0.7571], ["H", "2i", 0.2667, 0.0957, 0.4355], ["H", "2i", 0.28, 0.9628, 0.6733], ["H", "2i", 0.3058, 0.3781, 0.575], ["H", "2i", 0.3657, 0.1587, 0.1931], ["H", "2i", 0.3254, 0.715, 0.4169], ["H", "2i", 0.4034, 0.5256, 0.9137], ["O", "2i", 0.1566, 0.5752, 0.3633], ["O", "2i", 0.4152, 0.7871, 0.4579], ["S", "2i", 0.2815, 0.415, 0.3337], ["Cl", "2i", 0.388, 0.1334, 0.8032], ["F", "2i", 0.2701, 0.7572, 0.0306]], "relaxed_in": "r²SCAN+rVV10", "starting_structure": "a measured one from the Crystallography Open Database"}, "ground_state": {"method": "r²SCAN+rVV10", "program": "dft", "energy_above_hull_meV_per_atom": 240, "magnetic_order": "none"}, "notes_on_the_results": {"notes": ["Electrons, whose edge lies at the zone-boundary point k = (0.5, 0.5, 0): 1.29 mₑ along a, 34.4 at 12° from b and 96 at 12° from the normal to the ab plane, with a harmonic mean of 3.68. Their density-of-states mass, with all bands and valleys, is 6.32 mₑ. At the edge's own wavevector, the next band lies 0.05 eV higher. Among the states within 0.1 eV of the edge, that vertical distance falls to zero.", "The remaining notes are on the crystal's structure and ground state.", "Its volume ends 7% smaller than in the measured structure from which it began. The calculation leaves out thermal and zero-point expansion."], "on_the_method": {"known_error": "We have no test on crystals of molecules or on bands as narrow as its electrons' and holes', whose masses depend strongly on the functional, and whose real carriers often hop as small polarons."}}, "run_times": {"this_property": ["r²SCAN+rVV10 single point with band energies, 5 runs (48 atoms, 24 k-points): from 11 s (bands at 61 k-points) to 82 s (bands at 320 k-points) on 16 vCPUs, summing to 2.5 min.", "BoltzTraP2, band interpolation and Boltzmann transport (48 atoms, 6 bands, 464 irreducible k-points): 5 s on 4 vCPUs (Intel Xeon).", "Together these used 41 vCPU-minutes."]}}